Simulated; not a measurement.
{"formula": "CaCuScTeS2", "space_group": "Cmcm", "property": "effective masses", "method": {"name": "r²SCAN without spin–orbit coupling or phonons, as the bare bands' conductivity masses, averaged over each edge's carriers at 300 K", "program": "The DFT code and BoltzTraP2 26.3.1"}, "notes": ["A carrier's mass is the harmonic mean over directions.", "The distance to the next band is the least at one k-point, among the states within 0.1 eV of the edge.", "Spin–orbit coupling on its heavy atoms can change the masses markedly.", "Coordinates of k are in the reciprocal axes of the conventional cell.", "The remaining notes are on the crystal's structure and ground state.", "r²SCAN puts Cu's and Ag's filled d levels too high, so such a compound's gap is typically 0.6 to 1.1 eV too narrow, and can close."], "caution": "Some of these results are doubtful; see the notes after them.", "values": {"electron_mass_mₑ": 0.94, "electron_masses_by_direction_mₑ": {"along a": 0.43, "along c": 1.6, "along b": 4.4}, "electron_density_of_states_mass_mₑ": 1.5, "effective_density_of_conduction_states_at_300_K_per_cm3": 4.7e+19, "conduction_bottom_at": "zone-boundary point k = (0, 1, 0)", "distance_to_the_next_conduction_band_eV": 0.13, "hole_mass_mₑ": 0.43, "hole_masses_by_direction_mₑ": {"along a": 0.18, "along c": 0.88, "along b": 9.4}, "hole_density_of_states_mass_mₑ": 1.0, "effective_density_of_valence_states_at_300_K_per_cm3": 2.5e+19, "valence_top_at": "zone-boundary point k = (0, 1, 0)", "distance_to_the_next_valence_band_eV": 0.39}, "structure": {"cell": {"a": 3.835, "b": 13.493, "c": 10.493}, "sites": [["Ca", "4c", 0, 0.2046, 0.25], ["Cu", "4c", 0, 0.5184, 0.25], ["Sc", "4a", 0, 0, 0], ["Te", "4c", 0, 0.892, 0.25], ["S", "8f", 0, 0.3813, 0.5752]], "relaxed_in": "r²SCAN", "starting_structure": "a calculated one from the Open Quantum Materials Database"}, "ground_state": {"method": "r²SCAN", "program": "dft", "energy_above_hull_meV_per_atom": 92, "magnetic_order": "none"}, "notes_on_the_results": {"notes": ["The gap of these bands, 0.34 eV, is well under HSE06's with spin–orbit coupling, 0.78, so a light band's mass is probably too light."], "on_the_method": {"known_error": "These bands' gap is far from HSE06's, which our tests don't cover, and a light band's mass can then be off by a factor of two or more."}}, "run_times": {"this_property": ["r²SCAN single point with band energies (12 atoms, 96 k-points, bands at 48 k-points): 23 s on 4 vCPUs (AMD EPYC).", "r²SCAN single point with band energies, 5 runs (12 atoms, 96 k-points): from 13 s (bands at 249 k-points) to 22 s (bands at 320 k-points) on 16 vCPUs (AMD EPYC), summing to 87 s.", "BoltzTraP2, band interpolation and Boltzmann transport (12 atoms, 4 bands, 653 irreducible k-points): 15 s on 4 vCPUs (AMD EPYC).", "Together these used 26 vCPU-minutes."]}}